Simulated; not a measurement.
{"formula": "Ba2ScZrS6", "space_group": "P2_1/c", "property": "orbital make-up of the electronic states", "method": {"name": "r²SCAN+rVV10, with Löwdin's projections of the states", "program": "our DFT code", "known_error": "In our tests on 61 crystals, our DFT code and VASP agreed within 0.05 eV on a centre and 1 point on a share nine times in ten, but another choice of orbitals often changes a share by 10 to 60% of itself, and typically moves a centre by 0.1 eV, or by 0.3 for an early metal's d and 0.7 for a metal's p."}, "notes": ["Our DFT code projects the states on free atoms' orbitals, made orthogonal by Löwdin's method, and our own script averages over energy, so counts and shares are approximate.", "A shell's centre is the mean energy of the middle 80% of its filled states, over all its element's atoms, and its marks are the means around their 10% and 90% points. Its count includes its share of the bonds, so a formally empty shell has one too.", "Energies are from the Fermi level, and states are counted down to −17 eV. A shell may have gaps between its marks, so its centre is a mean and needn't be a level. Weight in a distant band can pull a mark far out, and the centre too.", "Densities of states are of both spins, and are converged to about 5%, except beside narrow peaks and in dips. Those at the Fermi level are averaged over about 0.1 eV, so beside a steep edge they take in its tail.", "The rest of the states lies in shells that aren't named, such as most elements' outer s, or in no orbital, as between the atoms. Most metals' empty p shells aren't projected on, so their neighbours' counts and shares take in part of that weight.", "The empty d shell of Ba is projected on for the shares, and not for the counts.", "The d shells of Ba and Sc are wide enough to take in part of the neighbours' states, so their weight in the filled states and at the Fermi level can be too high.", "These states are calculated without spin–orbit coupling, which would split Ba 5p."], "values": {"filled_shells": {"Ba 5p": {"electrons_per_atom": 6.0, "centre_eV": -11.98, "lower_mark_eV": -12.6, "upper_mark_eV": -11.1}, "Sc 3d": {"electrons_per_atom": 1.7, "centre_eV": null, "lower_mark_eV": null, "upper_mark_eV": -0.8}, "Zr 4d": {"electrons_per_atom": 2.7, "centre_eV": null, "lower_mark_eV": null, "upper_mark_eV": -1.3}, "S 3p": {"electrons_per_atom": 4.9, "centre_eV": -1.75, "lower_mark_eV": -3.3, "upper_mark_eV": -0.3}}, "states_at_the_fermi_level_per_eV_per_atom": 0.79, "mean_states_per_eV_per_atom_in_ranges_from_the_fermi_level": {"−1.5 to 0 eV": 0.93, "−0.3 to 0 eV": 0.98, "0 to 0.3 eV": 0.33, "0 to 1.5 eV": 0.067}, "shares_at_the_fermi_level_percent": {"S 3p": 93, "Ba 5d": 4, "Sc 3d": 1, "Zr 4d": 1, "the rest": 2}, "states_at_the_fermi_level_per_eV_per_atom_of_its_element": {"Ba 5d": 0.16, "Sc 3d": 0.053, "Zr 4d": 0.049, "S 3p": 1.22}}, "structure": {"cell": {"a": 7.038, "b": 7.065, "c": 12.218, "beta": 125.16}, "sites": [["Ba", "4e", 0.2426, 0.0329, 0.7496], ["Sc", "2a", 0, 0, 0], ["Zr", "2d", 0.5, 0, 0.5], ["S", "4e", 0.1929, 0.2189, 0.4743], ["S", "4e", 0.2564, 0.7188, 0.4747], ["S", "4e", 0.2991, 0.0023, 0.25]], "relaxed_in": "r²SCAN+rVV10", "starting_structure": "a calculated one from the Alexandria database"}, "ground_state": {"method": "r²SCAN+rVV10", "program": "our DFT code", "energy_above_hull_meV_per_atom": 88, "magnetic_order": "none"}, "notes_on_the_results": {"notes": ["Part of Sc 3d lies far down, among the s bands, which pull its lower mark down to −9.3 eV, and can pull its centre too, which comes out at −2.69 eV, so neither is given as a value.", "Part of Zr 4d lies far down, among the s bands, which pull its lower mark down to −10.2 eV, and can pull its centre too, which comes out at −3.24 eV, so neither is given as a value.", "Within 1.5 eV of the Fermi level the density of states, per eV and atom and averaged over about 0.1 eV, is highest (1.31) at −0.45 eV. It stays above half of that from −1.08 to +0.08 eV. Within 1.5 eV of the Fermi level it is lowest (0.000) at +1.05 eV."]}, "run_times": {"this_property": ["Our DFT code, r²SCAN+rVV10 single point with density of states, 2 runs (20 atoms, 100 k-points, 700-point k-mesh for the density of states): 91 s to 2.2 min each on 16 vCPUs.", "Of these, the runs added for the analysis of the shells (methods run: r²SCAN+rVV10) used 35 vCPU-minutes.", "Of these, the runs added for the analysis of the Fermi level (methods run: r²SCAN+rVV10) used 24 vCPU-minutes.", "A calculation may also rest on runs that weren't added for it."]}}